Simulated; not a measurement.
{"formula": "Zr2Ni2InSb", "space_group": "Pm", "property": "refractive index and optical absorption", "method": {"name": "r²SCAN with spin–orbit coupling, by independent particles, with the shift that would give HSE06's gap without the coupling, and without excitons, local fields or phonons", "program": "dft", "known_error": "In our tests it missed 15 measured gaps of compounds of Tl, Pb or Bi by 0.4 eV on average, mostly too low, and eight refractive indices were 4% too high."}, "notes": ["Each transition is smeared by 0.1 eV, which limits how well an onset is placed.", "The onsets share the error of HSE06's gap. In our tests on eight compounds of Cr, Fe, Co or Ni without moments, HSE06's gap was always wider than the measured one, by 0.5 to 2.3 eV, about as much as it lay above plain r²SCAN's.", "The remaining notes are on the crystal's structure and ground state.", "In an intermetallic compound, boride, carbide or silicide of a transition metal, the gap in r²SCAN can be too wide as well as too narrow."], "caution": "Some of these results are doubtful; see the notes after them.", "values": {"refractive_index_at_long_wavelengths": 4.77, "electronic_permittivity": 22.8, "refractive_index_at_589_nm": 4.54, "refractive_index_at_589_nm_by_polarisation": {"at 14° from a": 4.41, "along b": 4.62, "at 33° from c": 4.59}, "birefringence_at_long_wavelengths": 0.046, "birefringence_at_589_nm": 0.215, "abbe_number": null, "onset_of_direct_absorption_at_1_per_μm_eV": 0.52, "onset_above_band_gap_eV": 0.16, "onset_of_direct_absorption_at_10_per_μm_eV": 1.19, "direct_absorption_at_589_nm_per_μm": 43, "efficiency_of_an_ideal_solar_cell_0.5_μm_thick_by_direct_absorption_percent": 7.0}, "structure": {"cell": {"a": 10.586, "b": 4.327, "c": 10.586, "beta": 109.49}, "sites": [["Zr", "1a", 0, 0, 0], ["Zr", "1a", 0.2359, 0, 0.7529], ["Zr", "1a", 0.4903, 0, 0.4993], ["Zr", "1a", 0.7424, 0, 0.2448], ["Zr", "1b", 0.1195, 0.5, 0.3766], ["Zr", "1b", 0.3633, 0.5, 0.1222], ["Zr", "1b", 0.6144, 0.5, 0.8781], ["Zr", "1b", 0.8707, 0.5, 0.6198], ["Ni", "1a", 0.2496, 0, 0.5067], ["Ni", "1a", 0.4988, 0, 0.257], ["Ni", "1a", 0.7463, 0, 0.9983], ["Ni", "1a", 0.9857, 0, 0.7461], ["Ni", "1b", 0.1152, 0.5, 0.1258], ["Ni", "1b", 0.3673, 0.5, 0.872], ["Ni", "1b", 0.6157, 0.5, 0.6239], ["Ni", "1b", 0.8617, 0.5, 0.3655], ["In", "1a", 0.2433, 0, 0.2517], ["In", "1a", 0.49, 0, 0.0003], ["In", "1a", 0.9923, 0, 0.4958], ["In", "1b", 0.1145, 0.5, 0.8731], ["Sb", "1a", 0.744, 0, 0.7498], ["Sb", "1b", 0.366, 0.5, 0.6285], ["Sb", "1b", 0.6173, 0.5, 0.3726], ["Sb", "1b", 0.8713, 0.5, 0.1226]], "relaxed_in": "r²SCAN", "starting_structure": "a calculated one from the Open Quantum Materials Database"}, "ground_state": {"method": "r²SCAN", "program": "dft", "energy_above_hull_meV_per_atom": 18, "magnetic_order": "none"}, "notes_on_the_results": {"notes": ["No transition is moved, since without the coupling the least direct gap is already 0.35 eV, as in HSE06. The coupling leaves r²SCAN's least direct gap as it is. It leaves r²SCAN's band gap as it is, so the band gap is taken as the 0.35 eV in HSE06.", "Some polarisation reaches 1 per μm at 0.40 eV, and at 0.62 eV all of them do, a spread of 0.22 eV. The first polarisation lies along b and the last at 9° from a, 90° apart.", "Up to 7 eV, the mean ε₂, smoothed by 0.1 eV, has a peak of 22 at 3.1 eV.", "Light of 589 nm lies above the direct gap, so the index there is the real part of a complex one, which we haven't tested and which can change fast with the wavelength. The mean index doesn't rise from 656 nm to 486, where it is 4.70 and 4.37, so it has no Abbe number.", "Sunlight (AM1.5G) offers 67.7 mA/cm² above the band gap of 0.35 eV, of which a film 500 nm thick on a mirror, with no reflection at its front, absorbs 65.1. With only the radiative loss of a perfect absorber with that gap, a film's efficiency would be 7.0%.", "Without the coupling, by the same functional and shift, absorption would reach 1 per μm at 0.53 eV, which is 0.18 eV above its band gap of 0.35 eV; the spread between polarisations would be 0.23 eV; at 589 nm the absorption would be 43 per μm and the index 4.53; a film's efficiency would be 7.1%.", "The coupling could be strong enough here to have inverted the bands, which this crystal's symmetry wouldn't show. If it has, this isn't an ordinary insulator's spectrum.", "The remaining notes are on the crystal's structure and ground state.", "The crystal lies 18 meV per atom above another structure of this formula, one from OQMD in space group I-42d.", "The ground state's band edges weren't searched for again with spin–orbit coupling, so its gap with that may be too wide."]}, "run_times": {"this_property": ["r²SCAN single point (24 atoms, 24 k-points): 41 s on 4 vCPUs (Intel Xeon).", "HSE06 single point with band energies (24 atoms, 48 k-points, bands at 6 k-points): 1.8 min on 32 vCPUs (Intel Xeon).", "r²SCAN+SOC single point with band energies (24 atoms, 40 k-points, with a search for the band edges over many further k-points): 1.7 min on 16 vCPUs (Intel Xeon).", "r²SCAN+SOC ground state and band symmetries (24 atoms, 96 k-points): 21 min on 16 vCPUs (Intel Xeon).", "r²SCAN+SOC single point with independent-particle optics (24 atoms, 48 k-points, 384-point k-mesh for the optics, 690 bands): 32 min on 16 vCPUs (Intel Xeon).", "r²SCAN single point with independent-particle optics, 2 runs (24 atoms, 345 bands): 55 s (72 k-points, 36-point k-mesh for the optics, k·p interpolation between the k-points) and 4.2 min (48 k-points, 384-point k-mesh for the optics) on 16 vCPUs.", "Together these used 17 vCPU-hours."]}}